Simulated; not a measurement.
{"formula": "VWMoCr", "space_group": "F-43m", "property": "magnetic moments under pressure", "method": {"name": "r²SCAN, from cells of slightly less and more volume with the shape and atoms relaxed, at 0 K", "program": "dft", "known_error": "In our tests of r²SCAN on three strongly magnetic metals, the net moment's fall with pressure was within 12% of the measured one in two of them, but three times too small in YFe₂, and in 29 crystals whose d ln m/d ln V was 1 or more, another meta-GGA found no magnetic order in half, and typically differed by a factor of two in the rest."}, "notes": ["The values leave out spin–orbit coupling.", "The remaining notes are on the crystal's structure and ground state.", "r²SCAN puts the magnetic metals Cr, Fe and Co too low in energy beside many of their compounds, so one that has been made can seem unstable, most of all where that element is among its competing phases.", "r²SCAN can give a metal moments that are too large, or that the real one lacks, and can choose the wrong order."], "structure": {"cell": {"a": 6.106}, "sites": [["V", "4a", 0, 0, 0], ["W", "4b", 0.5, 0.5, 0.5], ["Mo", "4c", 0.25, 0.25, 0.25], ["Cr", "4d", 0.75, 0.75, 0.75]], "relaxed_in": "r²SCAN", "starting_structure": "a calculated one from the Alexandria database"}, "values": {"log_moment_slope_with_log_volume": 11.6, "hydrostatic_bulk_modulus_GPa": 186}, "ground_state": {"method": "r²SCAN", "program": "dft", "energy_above_hull_meV_per_atom": 96, "magnetic_order": "ferrimagnetic"}, "notes_on_the_results": {"notes": ["With 2% less and more volume (steps of 0.02 in ln V), and the shape and atoms relaxed, in the same magnetic order, the pressure changes by +3.72 and −3.72 GPa, which is a bulk modulus of 186 GPa.", "The integral of the spin density's size, which is 0.78 μB per atom, changes by −28.87% when squeezed and by +17.53% when stretched, so d ln m/d ln V is 11.60. The net moment changes by −0.154 and +0.078 μB per formula unit."]}, "run_times": {"this_property": ["r²SCAN relaxation in a fixed cell, 4 runs (4 atoms, 16×16×16 k-mesh, spin-polarised, 1 step): 9 to 19 s each on 16 vCPUs, summing to 57 s."]}}